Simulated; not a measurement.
{"formula": "AuGa", "space_group": "I4/mcm", "property": "relaxed structure and formation energy", "method": {"name": "r²SCAN", "program": "our DFT code", "known_error": "On alloys and other crystals with few anions or none in our tests, it missed measured formation enthalpies by 0.05 eV per atom and volumes by 1.5% on average. Its competing phases and elements may have used any of our builds. Put on one zero, their energies agreed within 0.13 meV per atom in nine of ten, but about one magnetic run in fifty ended in another state."}, "notes": ["A learned potential took the relaxation's first steps, and DFT finished it. No distortion of lower symmetry was looked for, except any that an order of spins or orbitals brings, so the crystal may be unstable against one.", "The values with spin–orbit coupling rest on a further run, with no atom moved. All the others leave it out. In our tests on six compounds, our DFT code and VASP differed by 0.01 eV per atom on average in the coupling's effect on the formation energy.", "The hull is built from a list of measured and predicted phases of these elements, in the same method. Most of those were relaxed by a learned potential and then loosely by DFT, which in a few left the potential's cell as it was.", "In our tests the cohesive energies of 22 transition metals missed by 0.4 eV per atom on average, and a compound carries its elements' errors in proportion.", "The states at the Fermi level are averaged over about 0.1 eV.", "The formation energy is relative to fcc Au and α-Ga."], "structure": {"cell": {"a": 8.728, "c": 4.887}, "sites": [["Au", "8h", 0.1831, 0.6831, 0], ["Ga", "8h", 0.3893, 0.8893, 0]], "relaxed_in": "r²SCAN", "before_relaxation": {"source": "a calculated one from the Alexandria database", "space_group": "I4/mcm", "cell": {"a": 8.865, "c": 4.934}, "sites": [["Au", "8h", 0.1835, 0.6835, 0], ["Ga", "8h", 0.3891, 0.8891, 0]]}}, "values": {"formation_energy_eV_per_atom": -0.151, "energy_above_hull_meV_per_atom": 67, "cohesive_energy_eV_per_atom": 3.28, "band_gap_eV": 0.0, "states_at_fermi_level_per_eV_per_atom": 0.19, "unenhanced_sommerfeld_coefficient_mJ_per_K2_per_mol_of_atoms": 0.45, "density_g_per_cm3": 9.52, "volume_Å3_per_atom": 23.27, "magnetic_order": "none", "formation_energy_with_spin_orbit_eV_per_atom": -0.163, "band_gap_with_spin_orbit_eV": 0.0, "states_at_fermi_level_with_spin_orbit_per_eV_per_atom": 0.18, "dimensions_of_bonding": 3, "is_polar": false, "nearest_neighbours_Å": {"Au–Ga": 2.54}, "neighbours": {"Au": "5 Ga (1 at 2.54, 2 at 2.60 and 2 at 2.64 Å) and 2 Au at 2.95 Å", "Ga": "5 Au (1 at 2.54, 2 at 2.60 and 2 at 2.64 Å) and 1 Ga at 2.73 Å"}, "lowest_mixture_of_other_formulas": [{"formula": "Au3Ga2", "space_group": "Pnma", "share_of_atoms": 0.625, "formation_energy_eV_per_atom": -0.187, "structure_is_from": "Alexandria"}, {"formula": "AuGa2", "space_group": "Fm-3m", "share_of_atoms": 0.375, "formation_energy_eV_per_atom": -0.225, "structure_is_from": "the Materials Project"}], "energy_above_that_mixture_meV_per_atom": 50}, "measured": ["Measured on AuGa (Pnma): band gap 0 eV (a metal, no gap).", "Measured on AuGa (B31, Pnma): band gap 0 eV (a metal, no gap).", "Measured on GaAu (Pnma): volume 17.14 Å³/atom (diffraction)."], "notes_on_the_results": {"notes": ["The crystal lies 67 meV per atom above another structure of this formula, a measured one (COD 9008926) in space group Pnma. That structure has a formation energy of −0.219 eV per atom and 17.7 Å³ per atom, and is listed with 8 atoms in its primitive cell. On its own mesh of k-points, that structure's gap is zero in r²SCAN.", "No lower state came from starting with parallel spins.", "Its electrons could fill whole bands, but these overlap the next by at least 1.74 eV."]}, "run_times": {"relaxation_and_ground_state": ["The learned potential PET-MAD, first guess at the structure, which DFT may not use (8 atoms): 13 s on 4 vCPUs (AMD EPYC).", "Our DFT code, r²SCAN single point, 5 runs (8 atoms): from 8 s (45 k-points, spin-polarised) to 17 s (500 k-points) on 4 vCPUs (Intel Xeon), summing to 56 s.", "Our DFT code, r²SCAN relaxation (8 atoms, 180 k-points, 5 steps): 18 s on 4 vCPUs (Intel Xeon).", "Our DFT code, r²SCAN single point with band energies (8 atoms, 256 k-points, bands at 140 k-points): 9 s on 16 vCPUs (Intel Xeon).", "Our DFT code, r²SCAN single point with density of states (8 atoms, 6×6×6 k-mesh, 12×12×12 k-mesh for the density of states): 9 s on 16 vCPUs (Intel Xeon).", "Our DFT code, r²SCAN+SOC single point with density of states (8 atoms, 6×6×6 k-mesh, 12×12×12 k-mesh for the density of states): 38 s on 16 vCPUs (Intel Xeon).", "Together these used 21 vCPU-minutes."]}}